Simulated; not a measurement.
{"formula": "Ta4Ga2C", "space_group": "Pbam", "property": "electric field gradients and quadrupole couplings", "method": {"name": "r²SCAN", "program": "dft", "known_error": "In our tests on 74 crystals, 83 quadrupole couplings of various elements lay typically 10% from the measured ones, and within 25% four times in five, though small ones can be far off."}, "notes": ["The gradients are for atoms at rest. Vzz is the tensor's principal value of largest size. A coupling is the size of eQVzz/h, for the isotope's tabulated quadrupole moment Q (Stone, IAEA, INDC(NDS)-0833, 2021). A site's number counts its element's sites in the structure's order.", "Spin–orbit coupling is left out, which can move the gradients at and beside Ta. In our tests it moved some heavy elements' by next to nothing, and Bi's in Bi₂Se₃ by over half."], "caution": "Some of these results are doubtful; see the notes after them.", "values": {"sites": {"Ta1": {"Vzz_1e21_V_per_m2": 28.1, "asymmetry": 0.05, "isotope": "181Ta", "quadrupole_coupling_size_MHz": 2154, "highest_NQR_line_MHz": 461}, "Ta2": {"Vzz_1e21_V_per_m2": 27.7, "asymmetry": 0.51, "isotope": "181Ta", "quadrupole_coupling_size_MHz": 2124, "highest_NQR_line_MHz": 443}, "Ga": {"Vzz_1e21_V_per_m2": -9.28, "asymmetry": 0.61, "Vzz_axis": "at 87° to its shortest bond (to Ga)", "isotope": "69Ga", "quadrupole_coupling_size_MHz": 38.4, "highest_NQR_line_MHz": 20.4}, "C": {"Vzz_1e21_V_per_m2": -0.45, "asymmetry": 0.42}}}, "structure": {"cell": {"a": 7.219, "b": 9.908, "c": 3.076}, "sites": [["Ta", "4g", 0.18, 0.0786, 0], ["Ta", "4h", 0.139, 0.8031, 0.5], ["Ga", "4g", 0.0616, 0.3715, 0], ["C", "2b", 0, 0, 0.5]], "relaxed_in": "r²SCAN", "starting_structure": "a calculated one from the Alexandria database"}, "ground_state": {"method": "r²SCAN", "program": "dft", "energy_above_hull_meV_per_atom": 120, "magnetic_order": "none"}, "notes_on_the_results": {"notes": ["By Löwdin's projections, Ga's p orbital along the axis of Vzz holds 0.96 electrons, and the two across it 0.75 each on average. These counts move charge from anions to cations, so they compare only between sites with like neighbours, and to about 0.03 electron. In our tests such counts followed large changes of a gradient, but not always those of about 10%.", "At Ta1, Ta2 and C, a coarser mesh of k-points may change the gradient by up to a quarter, or by 0.04 × 10²¹ V/m² where it is small."]}, "run_times": {"this_property": ["r²SCAN single point with electric field gradients, 2 runs (14 atoms): 10 s (384 k-points) and 25 s (900 k-points) on 16 vCPUs (AMD EPYC).", "r²SCAN single point (14 atoms, 384 k-points): 17 s on 16 vCPUs (AMD EPYC).", "Together these used 14 vCPU-minutes."]}}